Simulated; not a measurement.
{"film": "amorphous In–Ga oxide (In:Ga = 1:2)", "defect": "one H in an oxygen vacancy", "method": "Plane-wave PAW DFT in VASP 6.6.1, with the potentials In_d, Ga_d_GW, Zn, O and H, at 450 eV, in a periodic amorphous cell of about 72 metal atoms, made self-consistent at the one k-point (¼, ¼, ¼). Each run begins with a rough one in PBEsol, which in a charged cell gives a BRMIX warning, as it starts from neutral atoms. Every run is a single point at a structure that r²SCAN relaxed in our DFT code, in a cell that a learned potential had quenched. A defect's structure is a minimum from a search about one site. It needn't be the lowest there, nor its charge the stable one. The cell has one defect for about 100 O, and a uniform background cancels any charge. Its O are matched to the perfect film's by the least movement, which also names any vacant site, and a distance from the defect is from the nearest of that site and its H. r²SCAN and LAK are meta-GGAs, and HSE06 is a screened hybrid. A shift is a core electron's binding energy, as XPS sees it, less its element's mean in the perfect cell. An initial-state shift has no hole, and is that of the depth of r²SCAN's 1s level, for the metals too. A shift with the hole comes from the cost in total energy of taking an electron from one atom's O 1s, In 3d, Ga 2p or Zn 2p shell and out of the cell, while the valence electrons relax, without spin, and the atoms and the other core electrons are held. That cost less the 1s level's depth is set against its mean over eight O, or two atoms of that metal, drawn at random from the perfect cell, and the difference is added to the initial-state shift. A defect's cell is aligned with the perfect one on the levels of the half of the atoms that lie furthest from the defect. The atoms described are any hydroxyl's O, the nearest metal to any H on metal and, where electrons are trapped, the nearby metal or pair of metals whose spheres gain most s electrons in r²SCAN. Beside an H, those must also match the metals that hold the electrons in our DFT code. If that leaves no O or no metal, the most changed one is added, which is that within 4 Å whose 1s level the defect moves most, up or down. In, Ga and Zn count as bonded to O within 2.65, 2.35 and 2.5 Å, and to H within 2.45, 2.2 and 2.25, and H to O within 1.3.", "film's_making": "The film is modelled by 8 cubic, periodic and stoichiometric cells of 180 atoms, with no surface and no hydrogen of their own. A learned potential cooled each from a melt, at 10 K/ps from 1,900 to 700 K, at no pressure. r²SCAN relaxed the cells to zero pressure, though a cube keeps a shear stress of about 1 GPa, and aged them: it put a vacancy (neutral, and +2) or a proton at each O, or a hydride beside each metal atom, relaxed, undid that and relaxed again, and kept any form that was over 0.04 eV lower with no O–O or metal–metal bond. A wider search can still find lower ones. A sputtered or ALD film isn't made so, and its structure may differ.", "known_errors": "An initial-state shift can have the wrong sign beside a defect: in our first 450 or so defects, r²SCAN's hole added 0.4 to 1.0 eV at a hydroxyl, and took 0.3 to 1.0 eV from a metal with trapped electrons, 0.2 ± 0.1 from a hydride's metal and 0.1 ± 0.2 from an O beside a vacancy. Beside a charged defect that was alone, with no free carriers, the shifts would be roughly 0.2 eV higher for each positive charge and lower for each negative one, which can be 100% of them, and that isn't added. The few drawn atoms leave the zero of the shifts with a hole unsure by about 0.04 eV, or 8% of a shift of 0.5 eV. In five defects' cells, a cutoff of 600 eV or four k-points moved r²SCAN's shifts by at most 0.01 eV, or 2% of their mean size. Between gases, such shifts were within about 5% of those of PySCF with all electrons, though each metal had only two or three gases. No larger cell was tried, and no second code has repeated a film.", "lab_check": "Against hydroxyls' measured O 1s shifts in eight crystalline hydroxides and oxyhydroxides, r²SCAN's were 14% (0.16 eV) off on average, mostly too small, which passes our bar of 25%. LAK's and HSE06's were 12% off. In amorphous InGaZnO₄, ZnGa₂O₄ and ZnAl₂O₄, seven separations of O 1s from a metal's line, less the same in that metal's own oxide, were 92% (0.23 eV) off in r²SCAN, which misses that bar, though the sources themselves scatter by 0.1 to 0.3 eV. The shifts of metal–metal bonds in GaSe and InSe had the right sign and were 33% too small, but are too few for a test. No shift at a vacancy or a hydride was checked.", "series": "XPS shifts: single H atoms in oxygen vacancies in amorphous In–Ga oxide (In:Ga = 1:2)", "cell": {"name": "cell 6, site 160", "atoms_with_no_defect": "In24 Ga48 O108", "side_Å": 13.07, "film's_density_g/cm³": 5.82}, "charge": "+1", "hydrogen_is": "H on metal", "metals_about_the_vacant_site_in_the_perfect_film": "InGa3", "atoms_within_4_Å_of_the_defect_or_described_below,_by_their_numbers_in_this_cell,_xyz_in_Å": "the vacant site: 0.18 -0.26 -0.13; H 179: 0.00 0.00 0.00; Ga 47: -0.60 0.18 1.58; Ga 64: -0.25 1.01 -1.45; Ga 52: 2.54 -0.26 0.08; O 132: -0.94 -0.78 -2.22; O 120: 2.24 -0.05 -1.69; O 89: 2.02 0.84 1.43; O 121: 0.70 2.53 -0.66; In 23: -0.57 -2.61 -1.29; O 74: -0.44 2.01 1.81; O 141: -2.08 1.39 -1.22; O 110: 0.23 -2.96 0.64; O 163: -2.30 -0.40 1.60; O 127: 0.31 -0.79 2.83; Ga 27: 1.28 2.51 1.11; O 156: 1.32 -2.69 -2.12; O 81: 3.02 -1.88 0.75; O 112: 0.32 1.35 -3.20; In 2: -3.02 -0.30 -2.23; Ga 46: 2.24 -1.40 -3.13", "atoms": [{"line": "O 1s of atom 120", "is": "the most changed O within 4 Å", "neighbours_(and_how_many_O_each_metal_has)": "Ga at 1.80 Å (4 O), Ga at 1.98 Å (5 O), In at 2.29 Å (6 O)", "from_the_defect_Å": 2.59, "in_the_perfect_film": "Ga at 1.83 Å (5 O), Ga at 1.93 Å (5 O), In at 2.16 Å (6 O)", "moved_from_there_Å": 0.15, "initial-state_shift_in_r²SCAN_eV": 0.31, "of_which_the_change_from_the_perfect_film_eV": 0.5, "shift_with_the_hole_eV": {"r²SCAN": 0.11, "LAK": 0.13, "HSE06": 0.12}}, {"line": "Ga 2p of atom 47", "is": "the nearest metal to an H on metal", "neighbours": "O at 1.80, 1.83 and 1.85 Å; H at 1.70 Å; nearest metal Ga at 3.03 Å", "from_the_defect_Å": 1.7, "in_the_perfect_film": "O at 1.80, 1.83, 1.86 and 1.90 Å; nearest metal Ga at 3.09 Å", "moved_from_there_Å": 0.07, "initial-state_shift_in_r²SCAN_eV": 0.15, "of_which_the_change_from_the_perfect_film_eV": 0.36, "shift_with_the_hole_eV": {"r²SCAN": -0.03, "LAK": -0.04, "HSE06": -0.01}}], "other_atoms_within_4_Å": {"columns": "the atom (and its neighbours), its distance from the defect in Å, its initial-state shift in r²SCAN, and the change in that from the perfect film, in eV", "rows": ["Ga 64 (4 O and 1 H, was 4 O) 1.79 0.55 0.28", "Ga 52 (4 O, was 5 O) 2.37 0.42 0.30", "O 132 (In2Ga2, was In2Ga) 2.43 0.24 0.37", "O 89 (InGa2) 2.61 0.58 0.42", "O 121 (Ga3) 2.70 0.52 0.12", "In 23 (5 O, was 6 O) 2.72 0.12 0.03", "O 74 (Ga3) 2.74 -0.12 0.07", "O 141 (InGa2) 2.78 0.01 -0.06", "O 110 (In2Ga) 2.81 -0.41 0.20", "O 163 (InGa2) 2.83 -0.17 0.05", "O 127 (InGa2) 2.95 -0.14 0.10", "Ga 27 (4 O, was 5 O) 3.03 0.20 0.13", "O 156 (InGa2) 3.34 -0.10 0.10", "O 81 (InGa2) 3.39 0.29 0.20", "O 112 (Ga3) 3.47 0.25 0.03", "In 2 (6 O) 3.77 -0.26 0.13", "Ga 46 (5 O) 3.81 0.16 0.23"]}, "initial-state_shifts_in_r²SCAN_of_the_cell's_107_O": {"mean_change_from_the_perfect_film_of_the_12_within_4_Å_eV": 0.17, "greatest_eV": {"here": 0.95, "at_the_same_sites_in_the_perfect_film": 0.96}, "number_over_+0.8_eV": {"here": 2, "at_the_same_sites_in_the_perfect_film": 2}}, "rough_addition_to_the_shifts_beside_the_defect_if_it_were_alone,_with_no_background_or_free_carriers,_as_a_point_charge_in_the_film's_calculated_static_permittivity_eV": 0.2, "mean_seconds_for_one_hole_on_16_vCPUs,_with_the_last_two_starting_from_r²SCAN's_orbitals": {"the start in PBEsol": 281, "r²SCAN": 444, "LAK": 510, "HSE06": 2857}, "run_times": ["r²SCAN ground state, with core levels and field gradients, in VASP, 2 runs (180 atoms): 675 to 742 s each on 16 vCPUs (AMD EPYC, Intel Xeon).", "single points with a core hole in r²SCAN, then LAK, then HSE06, in VASP, 2 runs (180 atoms): 3,947 to 4,243 s each on 16 vCPUs (AMD EPYC).", "LAK ground state, with core levels and field gradients, in VASP (180 atoms): 863 s on 16 vCPUs (Intel Xeon).", "HSE06 ground state, with core levels and field gradients, in VASP (180 atoms): 3,231 s on 16 vCPUs (Intel Xeon)."]}